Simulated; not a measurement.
{"formula": "K2PuBr2Cl4", "space_group": "C2/m", "property": "band gap", "method": {"name": "HSE06, without phonons or spin–orbit coupling", "program": "dft", "known_error": "We have no test on such magnets, and in our tests on four magnetic dioxides of actinides HSE06 missed the measured gap by 0.3 eV on average."}, "notes": ["The least direct gap is taken within one spin.", "Spin–orbit coupling, which is left out, splits a partly filled f shell, and may change this gap markedly.", "Coordinates of k are in the reciprocal axes of the conventional cell.", "The remaining notes are on the crystal's structure and ground state.", "A partly filled 5f shell has several states in r²SCAN, and a calculation can end in one that is up to 0.1 eV per atom above the lowest, with another gap and another ranking of the magnetic orders.", "r²SCAN puts the filled 5f levels of plutonium too high and the empty ones too low, so the real gap may be much wider than r²SCAN's, as it was by 1.5 to 2 eV in our tests of three dioxides.", "r²SCAN+rVV10 can choose the wrong magnetic order, or give one to a crystal that really has none."], "caution": "The crystal's structure or ground state is in some doubt; see the notes after the results.", "structure": {"cell": {"a": 13.176, "b": 7.104, "c": 7.408, "beta": 126.77}, "sites": [["K", "4i", 0.2366, 0, 0.7691], ["Pu", "2a", 0, 0, 0], ["Br", "4i", 0.2559, 0, 0.3452], ["Cl", "8j", 0.0474, 0.2494, 0.8039]], "relaxed_in": "r²SCAN+rVV10", "starting_structure": "a calculated one, made by putting other elements into a structure from the Materials Project or the Crystallography Open Database and relaxing it with the learned potential PET-OMat"}, "values": {"band_gap_eV": 2.58, "gap_type": "indirect", "valence_top_at": "Γ", "conduction_bottom_at": "zone-boundary point k = (1, 0, 0)", "least_direct_gap_eV": 2.61, "least_direct_gap_at": "zone-boundary point k = (1, 0, −0.5)", "band_gap_with_spin_orbit_eV": null}, "ground_state": {"method": "r²SCAN+rVV10", "program": "dft", "energy_above_hull_meV_per_atom": 9, "band_gap_eV": 1.05, "band_gap_with_spin_orbit_eV": 1.0, "magnetic_order": "ferromagnetic", "kind_of_order_is_decided_in_this_method": false}, "notes_on_the_results": {"notes": ["Both edges belong to the majority spin.", "HSE06 with spin–orbit coupling isn't set up here for magnets. The change that the coupling makes in r²SCAN+rVV10 would leave a gap of 2.53 eV, but what it does to this partly filled shell there needn't hold in HSE06.", "The remaining notes are on the crystal's structure and ground state.", "The ground state's moments on plutonium are the spins alone, without the orbital moments that spin–orbit coupling brings. The real moments on plutonium, and their order, may be quite different, or they may vanish.", "The magnetic order is undecided, since the lowest states are too close to rank with confidence. The spins lie 7.1 Å or more apart and hardly couple, so they would be paramagnetic at all but the lowest temperatures."]}, "run_times": {"this_property": ["HSE06 single point with band energies, 2 runs (9 atoms, 3×3×3 k-mesh, bands at 6 k-points, spin-polarised): 3.1 to 4.2 min each on 16 vCPUs (AMD EPYC).", "PBEsol+U single point, 2 runs (9 atoms, 2×2×2 k-mesh, spin-polarised): 13 to 14 s each on 4 vCPUs (Intel Xeon).", "PBEsol+U search for the lowest filling of the orbitals (9 atoms, 2×2×2 k-mesh, spin-polarised, light settings): 1.7 min on 4 vCPUs (Intel Xeon).", "Together these used 2.1 vCPU-hours."]}}